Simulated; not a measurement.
{"formula": "Tl3Mn2SnCl9", "space_group": "P-3m1", "property": "electric field gradients and quadrupole couplings", "method": {"name": "r²SCAN+U+rVV10 (U = 1.7 eV on Mn)", "program": "dft", "known_error": "In our tests on 74 crystals, none a known magnet or with a U, 83 quadrupole couplings lay typically 10% from the measured ones, but small ones can be far off, and in four salts with nearly degenerate d orbitals Fe's Mössbauer splittings were mostly 1.6 to 3 times too large."}, "notes": ["The gradients are for atoms at rest. Vzz is the tensor's principal value of largest size. A coupling is the size of eQVzz/h, for the isotope's tabulated quadrupole moment Q (Stone, IAEA, INDC(NDS)-0833, 2021). A site's number counts its element's sites in the structure's order.", "Spin–orbit coupling is left out, which can move the gradients at and beside Tl and Sn. In our tests it moved some heavy elements' by next to nothing, and Bi's in Bi₂Se₃ by over half.", "We haven't compared a gradient at Tl1 and Tl2 with measurement, so the known error doesn't cover it.", "The gradients are those of the magnetic state, whose order, uneven filling of the orbitals or slight distortion can give a site a gradient or an asymmetry that the structure's symmetry forbids. Where it makes a site's atoms differ, the largest is given. An NQR line leaves out the hyperfine field of that order, which would split it.", "The remaining notes are on the crystal's structure and ground state.", "In our tests on five chlorides and bromides, the gap in r²SCAN with a U was up to 1.5 eV too narrow.", "With spin–orbit coupling a gap in r²SCAN+U+rVV10 is usually too narrow, so it needn't be nearer the real one than the gap without.", "r²SCAN+U+rVV10 can choose the wrong magnetic order, or give one to a crystal that really has none."], "values": {"sites": {"Tl1": {"Vzz_1e21_V_per_m2": -1.67, "asymmetry": 0.0}, "Tl2": {"Vzz_1e21_V_per_m2": 0.34, "asymmetry": 0.0}, "Mn": {"Vzz_1e21_V_per_m2": 0.34, "asymmetry": 0.0, "isotope": "55Mn", "quadrupole_coupling_size_MHz": 2.74, "highest_NQR_line_MHz": 0.821}, "Sn": {"Vzz_1e21_V_per_m2": -2.62, "asymmetry": 0.0}, "Cl1": {"Vzz_1e21_V_per_m2": 7.53, "asymmetry": 0.35, "Vzz_axis": "towards a neighbouring Mn", "isotope": "35Cl", "quadrupole_coupling_size_MHz": 14.9, "highest_NQR_line_MHz": 7.58}, "Cl2": {"Vzz_1e21_V_per_m2": 8.78, "asymmetry": 0.18, "Vzz_axis": "along its bonds to Mn and Sn", "isotope": "35Cl", "quadrupole_coupling_size_MHz": 17.3, "highest_NQR_line_MHz": 8.72}}}, "structure": {"cell": {"a": 7.182, "c": 9.24}, "sites": [["Tl", "1a", 0, 0, 0], ["Tl", "2d", "1/3", "2/3", 0.2843], ["Mn", "2d", "1/3", "2/3", 0.8406], ["Sn", "1b", 0, 0, 0.5], ["Cl", "3e", 0.5, 0, 0], ["Cl", "6i", 0.1695, 0.8305, 0.6915]], "relaxed_in": "r²SCAN+U+rVV10 (U = 1.7 eV on Mn)", "starting_structure": "a calculated one from the Alexandria database"}, "ground_state": {"method": "r²SCAN+U+rVV10", "program": "dft", "energy_above_hull_meV_per_atom": 52, "magnetic_order": "antiferromagnetic"}, "notes_on_the_results": {"notes": ["By Löwdin's projections, Cl1's p orbital along the axis of Vzz holds 1.82 electrons, and the two across it 1.88 each on average; Cl2's p orbital along the axis of Vzz holds 1.75 electrons, and the two across it 1.90 each on average. These counts move charge from anions to cations, so they compare only between sites with like neighbours, and to about 0.03 electron. In our tests an imbalance of under 0.2 electron followed the gradient poorly."]}, "run_times": {"this_property": ["r²SCAN+U+rVV10 single point with electric field gradients (15 atoms, 108 k-points, spin-polarised): 15 s on 16 vCPUs (AMD EPYC).", "r²SCAN+U+rVV10 single point (15 atoms, 108 k-points, spin-polarised): 25 s on 16 vCPUs (AMD EPYC).", "Together these used 11 vCPU-minutes."]}}